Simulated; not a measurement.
{"formula": "C6H4CoN4O2", "space_group": "P2_12_12_1", "property": "magnetic ground state among collinear orders", "method": {"name": "r²SCAN+rVV10", "program": "dft", "known_error": "On insulators without a U in our tests, it told rightly whether a magnet has a net moment or is an antiferromagnet in 124 of 135, missed measured ordered moments by 0.4 μB on average, and gave an order to 9 of 22 that really have none. Its competing phases and elements may have used any of our builds. Put on one zero, their energies agreed within 0.13 meV per atom in nine of ten, but about one magnetic run in fifty ended in another state."}, "notes": ["The moments are spins alone, and a site's is that within a sphere whose radius is about 0.4 of its atom's shortest bond.", "A label such as O1 counts that element's sites, in the structure's order.", "r²SCAN makes azides too stable beside N₂. So an azide can seem stable though the real one would release energy by giving off N₂.", "Without a U, the gap in r²SCAN+rVV10 of a compound with moments on an open d shell can be several times too narrow."], "caution": "Some of these results are doubtful; see the notes after them.", "values": {"magnetic_order": "antiferromagnetic", "kind_of_order_is_decided_in_this_method": true, "net_moment_μB_per_formula_unit": 0.0, "site_moments_μB": {"Co": [2.44, -2.44], "O1": [0.04, -0.04], "O2": [0.03, -0.03], "N2": [0.04, -0.04], "N4": [0.06, -0.06]}, "list_of_orders": [{"order": "the ground state's order (spins opposed in none of the Co–Co pairs at 3.28 Å, none at 5.95 Å and all at 7.22 Å)", "energy_meV_per_magnetic_atom": -0.5}, {"order": "spins opposed in none of the Co–Co pairs at 3.28 Å, none at 5.95 Å and half at 7.22 Å", "energy_meV_per_magnetic_atom": -0.3}, {"order": "parallel spins", "energy_meV_per_magnetic_atom": 0}, {"order": "spins opposed in half of the Co–Co pairs at 3.28 Å, none at 5.95 Å and half at 7.22 Å", "energy_meV_per_magnetic_atom": 7.0}, {"order": "spins opposed in all of the Co–Co pairs at 3.28 Å, none at 5.95 Å and none at 7.22 Å", "energy_meV_per_magnetic_atom": 14.0}]}, "structure": {"cell": {"a": 5.948, "b": 9.765, "c": 12.542}, "sites": [["Co", "4a", 0.1901, 0.1797, 0.4924], ["C", "4a", 0.0214, 0.5411, 0.4873], ["C", "4a", 0.0599, 0.6431, 0.8144], ["C", "4a", 0.0532, 0.609, 0.698], ["C", "4a", 0.0991, 0.0125, 0.8391], ["C", "4a", 0.178, 0.6384, 0.5179], ["C", "4a", 0.1967, 0.6718, 0.6251], ["O", "4a", 0.0935, 0.0912, 0.6281], ["O", "4a", 0.2123, 0.7217, 0.846], ["N", "4a", 0.1151, 0.6853, 0.0743], ["N", "4a", 0.1125, 0.9773, 0.9421], ["N", "4a", 0.1383, 0.6739, 0.1697], ["N", "4a", 0.1616, 0.6606, 0.2596], ["H", "4a", 0.0031, 0.5105, 0.4047], ["H", "4a", 0.2097, 0.9598, 0.7843], ["H", "4a", 0.18, 0.2548, 0.153], ["H", "4a", 0.2159, 0.3151, 0.9579]], "relaxed_in": "r²SCAN+rVV10", "starting_structure": "a measured one from the Crystallography Open Database"}, "ground_state": {"method": "r²SCAN+rVV10", "program": "dft", "energy_above_hull_meV_per_atom": 276}, "notes_on_the_results": {"notes": ["By their coarse meshes of k-points, the list's energies can be several meV off.", "Its volume ends 6% smaller than in the measured structure from which it began.", "Spins are parallel out to 5.95 Å, and opposed in all of the Co–Co pairs at 7.22 Å and in all at 8.12 Å. The spins form alternating (001) layers, 6.3 Å apart.", "This is the lowest state found from 12 collinear starts. The list's distances and energies, per Co, are from rougher runs with fewer k-points, on the structure relaxed from parallel spins. With the full k-points, and relaxed only where that promised a gain, this state lies 0.5 meV per Co below parallel spins. Relaxing this order promised next to no gain, so its structure is the one to which the parallel start relaxed. The list leaves out further states, from +7.0 up."]}}